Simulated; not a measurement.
{"formula": "SrHfGe2O7", "space_group": "C2", "property": "second-order optical susceptibility", "method": {"name": "r²SCAN perturbation theory to third order, for the electrons at low frequency with the ions held", "program": "The DFT code, with our own scripts for the figures over directions", "known_error": "In our tests on 17 crystals with gaps over 1.5 eV in r²SCAN, a main entry was typically 15% from the one measured with infrared light and at worst 3 times it, in NaNO₂, and small entries were far rougher."}, "notes": ["The response has local fields but no excitons, and keeps r²SCAN's own gap, which is about 4.5 eV on its k-mesh, though a mesh can miss the band edges.", "d is half of χ⁽²⁾, in Voigt's notation with x along a, y along b and z normal to both. Symmetry, and Kleinman's at low frequency, gives the entries that aren't listed, and all change sign in the inverted crystal.", "A powder's d is Kurtz and Perry's root mean square over orientations, which ignores phase matching. The largest d is a size, without its sign.", "Miller's ratio is the powder's d over the cube of the mean linear susceptibility.", "The values leave out spin–orbit coupling.", "The remaining notes are on the crystal's structure and ground state.", "The gap in r²SCAN is typically 20 to 30% too narrow, by our tests."], "values": {"powder_d_pm_per_V": 0.84, "largest_d_with_pump_and_harmonic_polarised_alike_pm_per_V": 1.15, "light_polarised_for_that_d": "at θ = 39° from z and φ = 119° from x", "d_pm_per_V": {"d23": 0.77, "d16": -0.67, "d14": -0.67, "d22": -0.26}, "refractive_indices_for_light_polarised": {"at θ = 28° from z and φ = 180° from x": 1.816, "along b": 1.832, "at θ = 62° from z and φ = 0° from x": 1.861}, "miller_ratio_pm_per_V": 0.063}, "structure": {"cell": {"a": 7.2, "b": 8.835, "c": 4.846, "beta": 100.15}, "sites": [["Sr", "2a", 0, 0, 0], ["Hf", "2a", 0, 0.5949, 0], ["Ge", "4c", 0.2165, 0.2713, 0.4275], ["O", "2b", 0, 0.1935, 0.5], ["O", "4c", 0.1224, 0.7771, 0.2628], ["O", "4c", 0.1758, 0.439, 0.235], ["O", "4c", 0.2169, 0.6284, 0.7846]], "relaxed_in": "r²SCAN", "starting_structure": "a calculated one from the Open Quantum Materials Database"}, "ground_state": {"method": "r²SCAN", "program": "dft", "energy_above_hull_meV_per_atom": 10, "magnetic_order": "none"}, "run_times": {"this_property": ["r²SCAN DFPT Raman tensors and χ⁽²⁾ with their ground state (11 atoms, 36 k-points, 80-point k-mesh for the density and further k-points of its own for the field's response): 81 s on 16 vCPUs (AMD EPYC)."]}}